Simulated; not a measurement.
{"about": "The threshold displacement energy is the least kinetic energy that one atom of a crystal has to be given for a defect to be left behind. It decides which ions and electrons damage the crystal in plasma etching, ion implantation and electron microscopy, and it depends strongly on the direction of the kick.", "case": "Si, bonded to 4 Ge, in SiGe (zinc blende structure), kicked in one direction (about 3° off [1 0 0], 53° from pointing at a bonded neighbour)", "series": ["Displacing Si, bonded to 4 Ge, in SiGe (zinc blende structure), as the kick's direction (indexed in cubic axes) changes", "Displacing an atom A, bonded to 4 X, in crystals AX of the zinc blende structure, with the kick's direction fixed (about 3° off [1 0 0], 53° from pointing at a bonded neighbour), as the crystal changes"], "method": "Born–Oppenheimer molecular dynamics in r²SCAN, in VASP (plane waves to 300 eV, the PAW files Si, Ge, one mean-value k-point, no spin, and Gaussian smearing of 0.1 eV), in a cell of 144 atoms at the lattice constants of r²SCAN. One atom of the relaxed crystal is given the kick, and our own velocity Verlet integrator moves the atoms on VASP's forces. Friction on the half of the atoms that lie farthest from the kick stands in for the rest of the crystal. A trajectory ends once every atom is back on a site of its own element, though not necessarily its first one, or once the damage has stopped changing. What is left is then relaxed, and counts as damage if an atom is still out of place and the cell lies over 0.5 eV above the perfect one. The kick is raised in strides of 20%, or more while no atom gets far, and the first stride that leaves damage is halved. Where an atom first went over 1.8 bonds and came back, at under two thirds of the threshold, the kicks 9.5% on either side are tried too. This ordered crystal stands in for the alloy in chips, which is random.", "limits": "The nuclei are classical and start at rest, with no thermal or zero-point motion, which would blur the threshold. The electrons stay in their lowest state without spin, so excited states and doping play no part. The cell as a whole is neutral, though a vacancy and an interstitial in it can take opposite charges. Damage counts as lasting if it's still there at the end, however small the barrier to its healing, so much of it may not survive at room temperature. A stronger kick doesn't always leave more damage, and a narrow window of damage can be missed between the kicks that were tried, or below them.", "tests_of_the_method": "The cell's size, the friction and the rules for ending a trajectory were tested without DFT, on 180 thresholds in eight classical models of Si, diamond, SiC, GaN, CdTe, quartz and MgO, against longer runs in cells of about 4,000 atoms with no friction, and with the damage relaxed in both. Of the thresholds for any damage, 60% were the same and 86% within 20%, but 8% differed by over a factor of 1.5, and those for a vacancy and an interstitial did about as well. In the same models a search in steps of 9.5% found a lower window of damage in a tenth of the cases, a median 30% lower. The PAW files' errors at short range are from two free atoms' energy in r²SCAN, in VASP at 400 eV, less that with all electrons, in PySCF. Of 24 relaxed vacancy–interstitial pairs that were drawn at random (in Al2O3, AlN, GaAs, Ge, MgO, Si3N4, SiC, SiGe, SiO2), and run for 0.5 ps at about 250 K, 24 lasted. ", "lab_check": "In tetrahedral semiconductors this method passed its check against measurements. It sets r²SCAN's least threshold for a vacancy and an interstitial, over 10 to 16 directions, against one study's least threshold for each atom, as measured by irradiation with electrons: Si in Si, 10.4 against 12.9 eV (−19%, Loferski and Rappaport, Phys. Rev. 111, 432 (1958)); Ge in Ge, 9.52 against 14.5 eV (−34%, Loferski and Rappaport, Phys. Rev. 111, 432 (1958)); C in diamond, 31.1 against 35 eV (−11%, Phys. Rev. B 14, 3690 (1976)); C in SiC (3C), 18 against 21 eV (−14%, Limoge, C. R. Physique 9, 370 (2008)); As in GaAs, 10.4 against 10 eV (+4%, Barry et al., IEEE Trans. Nucl. Sci. 37, 1726 (1990)); P in InP, 10.4 against 8 eV (+30%, Massarani and Bourgoin, Phys. Rev. B 34, 2470 (1986)); Ga in GaN, 23.7 against 19 eV (+25%, IEEE Trans. Nucl. Sci. (2002)). The median error is 19%, against a pass mark of 25%. Of the 13 pairs whose measured values differ by a factor of 1.5 or more, 11 are in the right order, against a mark of 80%, and the error in their log ratios is 32% of those ratios' size, against a mark of 50%. Our rule for an empty site was changed after InP's first results had been seen. That is 7 of the 14 atoms that were planned, and the rest were left out for their cost and their little use in chips. Indium in InP wasn't among them, as its two measurements disagree (3 to 4 eV, and 6.7), but our 10.4 eV is at least 55% over both, and with 6.7 the pairs' order would just miss its mark. Our damage may be among any element and has to last only a picosecond or less, whereas a measurement is put down to one element, and sees only defects that last far longer.", "crystal_in_r²SCAN": {"name": "SiGe (zinc blende structure)", "axes_in_which_directions_are_indexed_Å": {"a": [5.553, 0.0, 0.0], "b": [0.0, 5.553, 0.0], "c": [0.0, 0.0, 5.553]}, "volume_per_atom_Å³": 21.41, "masses_Da": {"Si": 28.08, "Ge": 72.63}, "shortest_distance_between_the_supercell's_images_Å": 16.2, "the_struck_atom's_bonds_Å": {"Ge": [2.4, 2.4, 2.4, 2.4]}, "the_struck_atom's_Bader_charge": 0.37, "mean_Bader_charges": {"Si": 0.37, "Ge": -0.37}}, "direction": {"name": "about 3° off [1 0 0], 53° from pointing at a bonded neighbour", "unit_vector": [0.999, 0.008, -0.052], "atoms_near_its_line": [{"element": "Ge", "ahead_Å": 1.33, "aside_Å": 2.01}, {"element": "Ge", "ahead_Å": 1.45, "aside_Å": 1.92}, {"element": "Ge", "ahead_Å": 4.08, "aside_Å": 2.14}, {"element": "Ge", "ahead_Å": 4.24, "aside_Å": 1.79}]}, "threshold_displacement_energy_in_r²SCAN": {"for_any_lasting_damage": {"eV": 18.0, "between_eV": [17.2, 18.8]}, "for_a_vacancy_and_an_interstitial": {"eV": 18.0, "between_eV": [17.2, 18.8]}, "about": "Each is the middle of the two kicks that it lies between. The second needs an empty site: one that is left over when as many sites as possible are each given an atom of their own, within 0.8 of their shortest bond, or 0.65 for an atom of another element that has a nearer site. The second is usually sought up to three times the first, or 153 eV. The first also counts switched bonds and swapped atoms, if they cost over 0.5 eV. Either counts damage among any of the crystal's elements, and not only the struck one."}, "kicks_tried_in_r²SCAN": [{"kick_eV": 6.91, "outcome": "no damage: the crystal healed", "farthest_move_of_the_struck_atom_Å": 1.42, "most_kinetic_energy_of_another_atom_eV": 0.9, "fs": 93, "steps": 27, "drift_in_energy_as_percent_of_the_kick": 0.0}, {"kick_eV": 9.95, "outcome": "no damage: the crystal healed", "farthest_move_of_the_struck_atom_Å": 2.86, "most_kinetic_energy_of_another_atom_eV": 1.5, "fs": 190, "steps": 57, "drift_in_energy_as_percent_of_the_kick": -0.1}, {"kick_eV": 11.9, "outcome": "no damage: the crystal healed", "farthest_move_of_the_struck_atom_Å": 3.35, "most_kinetic_energy_of_another_atom_eV": 1.8, "fs": 212, "steps": 66, "drift_in_energy_as_percent_of_the_kick": 0.1}, {"kick_eV": 14.3, "outcome": "not counted as damage, for its low energy, though 1 Ge and 1 Si stayed out of place", "farthest_move_of_the_struck_atom_Å": 3.76, "most_kinetic_energy_of_another_atom_eV": 1.8, "stored_energy_eV": -0.06, "fs": 1056, "steps": 239, "drift_in_energy_as_percent_of_the_kick": 0.5}, {"kick_eV": 17.2, "outcome": "not counted as damage, for its low energy, though 1 Ge and 1 Si stayed out of place", "farthest_move_of_the_struck_atom_Å": 5.6, "most_kinetic_energy_of_another_atom_eV": 2.8, "stored_energy_eV": -0.06, "fs": 1187, "steps": 278, "drift_in_energy_as_percent_of_the_kick": 0.1}, {"kick_eV": 18.8, "outcome": "damage (empty sites: 1 Si; atoms between sites or sharing one: 1 Ge and 1 Si)", "farthest_move_of_the_struck_atom_Å": 6.24, "most_kinetic_energy_of_another_atom_eV": 4.1, "stored_energy_eV": 7.78, "fs": 760, "steps": 204, "drift_in_energy_as_percent_of_the_kick": 0.3}, {"kick_eV": 20.6, "outcome": "damage (empty sites: 1 Si; atoms between sites or sharing one: 1 Ge; atoms on another element's site: 1 Si)", "farthest_move_of_the_struck_atom_Å": 6.8, "most_kinetic_energy_of_another_atom_eV": 5.7, "stored_energy_eV": 6.86, "fs": 1342, "steps": 324, "drift_in_energy_as_percent_of_the_kick": -0.1}], "course_of_the_weakest_damaging_kick_in_r²SCAN": {"kick_eV": 18.8, "columns": ["fs", "the struck atom's distance from its site, Å", "its kinetic energy, eV", "the cell's potential energy, eV"], "rows": [[3.99, 0.45, 17.55, 1.25], [5.01, 0.56, 16.91, 1.88], [8.22, 0.89, 14.63, 4.1], [11.67, 1.23, 12.56, 5.97], [16.65, 1.67, 11.34, 6.68], [24.25, 2.35, 11.5, 6.09], [36.44, 3.35, 7.55, 10.08], [55.5, 4.07, 0.19, 11.61], [82.8, 4.25, 0.53, 12.83], [122.29, 5.04, 0.98, 15.38], [187.2, 5.94, 0.88, 13.87], [277.9, 6.21, 0.65, 13.71], [416.15, 5.57, 0.34, 12.92], [622.75, 5.31, 0.7, 11.47]], "highest_potential_energy": {"eV": 15.82, "as_percent_of_the_kick": 84, "fs": 149.0, "the_struck_atom's_distance_from_its_site_Å": 5.69}, "most_kinetic_energy_of_another_atom": {"element": "Si", "eV": 4.14, "fs": 55.5}, "closest_approaches_Å": {"Ge–Ge": 2.64, "Ge–Si": 1.9, "Si–Si": 1.82}, "error_of_the_PAW_files_for_two_free_atoms_that_close_as_percent_of_the_kick": {"Ge–Si": 0.2}}, "what_it_leaves_in_r²SCAN": {"kick_eV": 18.8, "the_struck_atom_ends": "on another site of its own element, 5.4 Å from its start", "empty_sites": [{"element": "Si", "from_the_struck_atom's_site_Å": 0.0}], "atoms_out_of_place": 2, "those_atoms": [{"atom": "another Si (number 26)", "moved_Å": 2.12, "nearest_site": "Ge", "from_that_site_Å": 1.01, "from_the_nearest_empty_site_or_its_periodic_image_Å": 7.46, "shares_that_site_with_number": 9, "neighbours_Å": [["Si", 2.29], ["Ge", 2.36], ["Si", 2.39], ["Si", 2.4]]}, {"atom": "another Ge (number 9)", "moved_Å": 1.57, "nearest_site": "Ge", "from_that_site_Å": 1.57, "from_the_nearest_empty_site_or_its_periodic_image_Å": 8.31, "shares_that_site_with_number": 26, "neighbours_Å": [["Si", 2.36], ["Si", 2.37], ["Si", 2.66], ["Si", 2.7], ["Ge", 2.84], ["Ge", 2.93], ["Ge", 2.95]]}], "atoms_that_took_a_like_atom's_site": 1, "stored_energy_eV": 7.78, "stored_as_percent_of_the_kick": 41}, "energies_by_method": {"about": "Single points in VASP, without spin, on the r²SCAN structures from the kick of 18.8 eV, each less the perfect cell's energy in the same method. They show how far the methods agree on the energies behind the threshold, and aren't thresholds themselves.", "potential_energy_of_its_highest_frame": {"r²SCAN": {"eV": 15.82}, "PBEsol": {"eV": 13.32, "percent_over_r²SCAN": -15.8}, "RPBE": {"eV": 14.08, "percent_over_r²SCAN": -11.0}, "HSE06": {"eV": 16.22, "percent_over_r²SCAN": 2.6}, "with_other_settings": {"r²SCAN on four k-points": {"eV": 15.73, "percent_over_r²SCAN": -0.6}}, "the_methods_agree_on_its_sign": true}, "energy_stored_in_the_relaxed_damage": {"r²SCAN": {"eV": 7.78}, "PBEsol": {"eV": 6.41, "percent_over_r²SCAN": -17.5}, "RPBE": {"eV": 6.62, "percent_over_r²SCAN": -14.9}, "HSE06": {"eV": 8.07, "percent_over_r²SCAN": 3.8}, "with_other_settings": {"r²SCAN on four k-points": {"eV": 7.72, "percent_over_r²SCAN": -0.7}}, "the_methods_agree_on_its_sign": true}, "spin": "In r²SCAN, a start from parallel moments on the atoms around the damage finds no lower state with spin."}, "projectiles_from_r²SCAN's_threshold_for_any_damage": {"about": "The least energy with which each could hand a free atom of this element 18.0 eV, in one head-on collision. These aren't a real ion's thresholds: it loses energy on its way in and pushes on several atoms at once, but in a compound can hand on more by way of another element's atom.", "ions_eV": {"H": 135.0, "He": 41.2, "B": 22.4, "F": 18.7, "Ar": 18.6, "As": 22.7, "Xe": 31.0}, "electron_keV": 194.0}, "structures": {"about": "Lengths are in Å, positions are Cartesian, and atoms are counted from 0.", "primitive_cell": {"symbols": ["Si", "Ge"], "cell": [[0.0, 2.7765, 2.7765], [2.7765, 0.0, 2.7765], [2.7765, 2.7765, 0.0]], "positions": [[5.5531, 2.7765, 2.7765], [1.3883, 1.3883, 1.3883]]}, "struck_atom_of_the_primitive_cell": 0, "supercell_in_primitive_vectors": [[-5, 2, 2], [-2, 5, -1], [2, 1, -5]], "struck_atom_of_the_supercell": {"number": 0, "starts_at": [19.436, -8.33, 0.0]}, "supercell_after_the_kick_of_18.8_eV": {"symbols": ["Si", "Ge", "Si", "Ge", "Si", "Ge", "Si", "Ge", "Si", "Ge", "Si", "Ge", "Si", "Ge", "Si", "Ge", "Si", "Ge", "Si", "Ge", "Si", "Ge", "Si", "Ge", "Si", "Ge", "Si", "Ge", "Si", "Ge", "Si", "Ge", "Si", "Ge", "Si", "Ge", "Si", "Ge", "Si", "Ge", "Si", "Ge", "Si", "Ge", "Si", "Ge", "Si", "Ge", "Si", "Ge", "Si", "Ge", "Si", "Ge", "Si", "Ge", "Si", "Ge", "Si", "Ge", "Si", "Ge", "Si", "Ge", "Si", "Ge", "Si", "Ge", "Si", "Ge", "Si", "Ge", "Si", "Ge", "Si", "Ge", "Si", "Ge", "Si", "Ge", "Si", "Ge", "Si", "Ge", "Si", "Ge", "Si", "Ge", "Si", "Ge", "Si", "Ge", "Si", "Ge", "Si", "Ge", "Si", "Ge", "Si", "Ge", "Si", "Ge", "Si", "Ge", "Si", "Ge", "Si", "Ge", "Si", "Ge", "Si", "Ge", "Si", "Ge", "Si", "Ge", "Si", "Ge", "Si", "Ge", "Si", "Ge", "Si", "Ge", "Si", "Ge", "Si", "Ge", "Si", "Ge", "Si", "Ge", "Si", "Ge", "Si", "Ge", "Si", "Ge", "Si", "Ge", "Si", "Ge", "Si", "Ge"], "cell": [[11.1062, -8.3296, -8.3296], [11.1062, -8.3296, 8.3296], [-11.1062, -8.3296, 8.3296]], "positions": [[24.88, -8.22, 0.11], [15.32, -9.74, -1.4], [19.45, -11.13, 2.73], [15.29, -12.51, 1.39], [19.49, -13.82, 5.52], [15.24, -15.27, 4.21], [22.23, -11.08, 5.53], [18.05, -12.5, 4.14], [19.46, -16.64, 8.34], [15.91, -19.08, 5.94], [13.9, -5.56, -2.77], [9.73, -6.94, -4.17], [13.89, -8.37, -0.05], [9.72, -9.72, -1.38], [16.69, -5.55, -0.02], [12.5, -6.95, -1.4], [13.9, -11.11, 2.76], [9.72, -12.51, 1.4], [16.81, -8.37, 2.61], [12.5, -9.73, 1.37], [13.85, -13.87, 5.57], [9.71, -15.27, 4.2], [16.66, -11.11, 5.53], [12.5, -12.48, 4.16], [19.44, -8.33, 5.53], [15.36, -9.71, 4.07], [15.72, -17.4, 7.58], [9.47, -18.05, 7.17], [16.65, -13.86, 8.35], [12.43, -15.24, 6.95], [19.43, -11.1, 8.32], [15.27, -12.49, 6.94], [13.86, -19.42, 11.11], [9.74, -20.87, 9.73], [11.1, -5.55, -0.02], [7.03, -6.83, -1.36], [8.37, -11.12, 2.83], [4.14, -12.47, 1.4], [11.11, -8.35, 2.76], [7.02, -9.68, 1.47], [13.84, -5.7, 2.62], [9.74, -6.93, 1.39], [8.33, -13.86, 5.58], [4.24, -15.28, 4.23], [11.14, -11.08, 5.56], [6.94, -12.48, 4.18], [13.94, -8.34, 5.5], [9.74, -9.72, 4.19], [16.64, -5.58, 5.49], [12.5, -6.98, 4.14], [11.06, -13.85, 8.34], [7.16, -15.27, 7.14], [13.9, -11.1, 8.34], [9.73, -12.45, 6.93], [16.67, -8.33, 8.33], [12.55, -9.71, 6.92], [10.96, -16.63, 10.98], [7.19, -18.06, 9.47], [13.84, -13.82, 11.15], [9.49, -15.26, 9.52], [5.53, -8.31, 2.78], [1.32, -9.73, 1.39], [8.33, -5.56, 2.78], [4.12, -6.86, 1.46], [11.08, -2.79, 2.76], [6.94, -4.15, 1.4], [5.54, -11.1, 5.55], [1.4, -12.5, 4.17], [8.32, -8.35, 5.56], [4.15, -9.7, 4.16], [11.09, -5.61, 5.54], [6.94, -6.95, 4.17], [8.33, -11.09, 8.33], [4.17, -12.49, 6.94], [11.15, -8.33, 8.33], [6.92, -9.72, 6.95], [13.9, -5.56, 8.32], [9.71, -6.98, 6.95], [8.33, -13.85, 11.08], [4.21, -15.35, 9.62], [11.11, -11.08, 11.11], [6.92, -12.47, 9.72], [13.94, -8.33, 11.15], [9.73, -9.7, 9.71], [11.09, -13.88, 13.88], [6.96, -15.28, 12.44], [5.56, -2.76, 2.8], [1.37, -4.14, 1.39], [8.33, 0.0, 2.8], [4.18, -1.39, 1.4], [2.73, -8.31, 5.51], [-1.4, -9.72, 4.13], [5.54, -5.57, 5.55], [1.3, -6.94, 4.1], [8.34, -2.8, 5.58], [4.16, -4.14, 4.19], [2.77, -11.11, 8.32], [-1.36, -12.45, 6.93], [5.51, -8.33, 8.33], [1.39, -9.7, 6.93], [8.33, -5.57, 8.33], [4.13, -6.94, 6.92], [11.06, -2.79, 8.32], [6.93, -4.21, 6.92], [5.5, -11.12, 11.1], [1.38, -12.5, 9.69], [8.33, -8.32, 11.09], [4.12, -9.72, 9.74], [11.14, -5.58, 11.11], [6.93, -6.95, 9.71], [8.32, -11.09, 13.88], [4.07, -12.67, 12.31], [11.11, -8.33, 13.88], [6.91, -9.72, 12.49], [8.33, -13.9, 16.67], [4.18, -15.28, 15.25], [5.56, 2.79, 2.78], [1.44, 1.38, 1.41], [2.79, -2.77, 5.56], [-1.39, -4.14, 4.16], [5.69, 0.02, 5.67], [1.4, -1.38, 4.17], [0.0, -8.33, 8.33], [-4.17, -9.72, 6.93], [2.77, -5.56, 8.33], [-1.39, -6.95, 6.94], [5.59, -2.8, 8.32], [1.39, -4.17, 6.94], [2.73, -8.34, 11.16], [-1.41, -9.71, 9.71], [5.54, -5.58, 11.12], [1.39, -6.94, 9.74], [2.58, -11.34, 13.68], [-1.39, -12.51, 12.5], [5.64, -8.2, 13.94], [1.26, -9.71, 12.54], [5.64, -11.07, 16.77], [1.33, -12.56, 15.28], [-0.01, -2.79, 8.33], [-4.18, -4.18, 6.92], [0.0, -5.56, 11.13], [-4.16, -6.95, 9.73], [-0.15, -8.36, 14.03], [-4.14, -9.72, 12.53]]}}, "run_times": ["r²SCAN relaxation of the crystal's own cell in VASP (2 atoms): 33 s on 16 vCPUs (AMD EPYC).", "r²SCAN relaxation in VASP (144 atoms): 229 s on 32 vCPUs (AMD EPYC).", "a leg of a r²SCAN trajectory in VASP, 17 runs (144 atoms): 365 to 3,686 s each on 32 vCPUs (AMD EPYC, Intel Xeon).", "r²SCAN relaxation after a trajectory, in VASP, 4 runs (144 atoms): 234 to 713 s each on 32 vCPUs (AMD EPYC, Intel Xeon).", "single points in VASP (r²SCAN, PBEsol, RPBE), 3 runs (144 atoms): 121 to 210 s each on 32 vCPUs (AMD EPYC).", "single point in VASP (r²SCAN), 4 runs (144 atoms): 242 to 559 s each on 32 vCPUs (AMD EPYC).", "single points in VASP (r²SCAN, HSE06), 3 runs (144 atoms): 1,211 to 3,420 s each on 32 vCPUs (AMD EPYC).", "r²SCAN single point in VASP, with Bader's charges by critic2 (144 atoms): 173 s on 32 vCPUs (AMD EPYC)."]}